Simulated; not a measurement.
{"formula": "CaCuCrTe3", "space_group": "P2_1/m", "property": "orbital make-up of the electronic states", "method": {"name": "r²SCAN+rVV10, with Löwdin's projections of the states", "program": "our DFT code", "known_error": "In our tests on 61 crystals, our DFT code and VASP agreed within 0.05 eV on a centre and 1 point on a share nine times in ten, but another choice of orbitals often changes a share by 10 to 60% of itself, and typically moves a centre by 0.1 eV, or by 0.3 for an early metal's d and 0.7 for a metal's p."}, "notes": ["Our DFT code projects the states on free atoms' orbitals, made orthogonal by Löwdin's method, and our own script averages over energy, so counts and shares are approximate.", "A shell's centre is the mean energy of the middle 80% of its filled states, over all its element's atoms, and its marks are the means around their 10% and 90% points. Its count includes its share of the bonds, so a formally empty shell has one too.", "Energies are from the valence-band top, and states are counted down to −12 eV, or −17 for Cr 3d, Te 5s and Te 5p. A shell may have gaps between its marks, so its centre is a mean and needn't be a level. Weight in a distant band can pull a mark far out, and the centre too.", "The shares of the highest filled and the lowest empty state are means over any states that are degenerate with them. Those within 0.3 eV can differ, since a flatter band nearby can outweigh that state.", "The rest of the states lies in shells that aren't named, such as most elements' outer s, or in no orbital, as between the atoms. Most metals' empty p shells aren't projected on, so their neighbours' counts and shares take in part of that weight.", "The empty d shell of Ca is projected on for the shares, and not for the counts.", "The d shell of Ca is wide enough to take in part of the neighbours' states, so its weight in the filled states can be too high.", "These states are calculated without spin–orbit coupling, which would split Te 5p, and could mix or swap the make-up of the band edges.", "The remaining notes are on the crystal's structure and ground state.", "r²SCAN+rVV10 can choose the wrong magnetic order, or give one to a crystal that really has none."], "caution": "The crystal's structure or ground state is in some doubt; see the notes after the results.", "values": {"filled_shells": {"Cu 3d": {"electrons_per_atom": 9.8, "centre_eV": -2.88, "lower_mark_eV": -4.1, "upper_mark_eV": -1.6}, "Cr 3d": {"electrons_per_atom": 4.8, "centre_eV": -2.81, "lower_mark_eV": -4.6, "upper_mark_eV": -1.7}, "Te 5s": {"electrons_per_atom": 1.8, "centre_eV": -11.74, "lower_mark_eV": -12.5, "upper_mark_eV": -9.2}, "Te 5p": {"electrons_per_atom": 4.8, "centre_eV": -3.32, "lower_mark_eV": -5.3, "upper_mark_eV": -1.2}}, "shares_within_0.3_eV_of_the_valence_band_top_percent": {"Te 5p": 65, "Cu 3d": 23, "Ca 3d": 6, "Cr 3d": 4, "the rest": 2}, "shares_within_0.3_eV_of_the_conduction_band_bottom_percent": {"Cr 3d": 45, "Te 5p": 35, "Ca 3d": 6, "Te 5s": 5, "Cu 3d": 1, "the rest": 8}, "shares_of_the_highest_filled_state_percent": {"Te 5p": 71, "Cu 3d": 21, "Ca 3d": 5, "Cr 3d": 3, "the rest": 1}, "shares_of_the_lowest_empty_state_percent": {"Cr 3d": 53, "Te 5p": 27, "Te 5s": 10, "Ca 3d": 4, "the rest": 7}}, "structure": {"cell": {"a": 8.118, "b": 4.096, "c": 9.228, "beta": 102.27}, "sites": [["Ca", "2e", 0.1818, 0.25, 0.2639], ["Cu", "2e", 0.0669, 0.25, 0.5747], ["Cr", "2e", 0.6646, 0.25, 0.1582], ["Te", "2e", 0.1134, 0.25, 0.8689], ["Te", "2e", 0.567, 0.25, 0.8546], ["Te", "2e", 0.7389, 0.25, 0.4662]], "relaxed_in": "r²SCAN+rVV10", "starting_structure": "a calculated one from the Open Quantum Materials Database"}, "ground_state": {"method": "r²SCAN+rVV10", "program": "our DFT code", "energy_above_hull_meV_per_atom": 75, "magnetic_order": "antiferromagnetic"}, "notes_on_the_results": {"notes": ["The remaining notes are on the crystal's structure and ground state.", "Calculated moments can open a gap as narrow as this crystal's in one that is really a metal, as r²SCAN's do in TaSe₂, though a real gap may also be wider."]}, "run_times": {"this_property": ["Our DFT code, r²SCAN+rVV10 single point with density of states, 2 runs (24 atoms, 84 k-points, 294-point k-mesh for the density of states, spin-polarised): 2.4 to 2.8 min each on 16 vCPUs (AMD EPYC).", "Of these, the runs added for the analysis of the shells (methods run: r²SCAN+rVV10) used 39 vCPU-minutes.", "Of these, the runs added for the analysis of the band edges (methods run: r²SCAN+rVV10) used 45 vCPU-minutes.", "A calculation may also rest on runs that weren't added for it."]}}